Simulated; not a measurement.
{"formula": "Li2PbMg3O6", "space_group": "C2/m", "property": "relaxed structure and formation energy", "method": {"name": "r²SCAN", "program": "our DFT code", "known_error": "On oxides and halides in our tests, it missed measured formation enthalpies by 0.07 eV per atom and volumes by 1% on average. Its competing phases and elements may have used any of our builds. Put on one zero, their energies agreed within 0.13 meV per atom in nine of ten, but about one magnetic run in fifty ended in another state."}, "notes": ["A learned potential took the relaxation's first steps, and DFT finished it. No distortion of lower symmetry was looked for, except any that an order of spins or orbitals brings, so the crystal may be unstable against one.", "The values with spin–orbit coupling rest on a further run, with no atom moved. All the others leave it out. In our tests on six compounds, our DFT code and VASP differed by 0.01 eV per atom on average in the coupling's effect on the formation energy.", "The hull is built from a list of measured and predicted phases of these elements, in the same method. Most of those were relaxed by a learned potential and then loosely by DFT, which in a few left the potential's cell as it was.", "Without spin–orbit coupling, which lowers free atoms of Tl, Pb, Bi and Po, the cohesive energy is too high.", "A label such as Mg1 counts that element's sites, in the structure's order.", "The formation energy is relative to bcc Li, fcc Pb, hcp Mg and O₂ molecules.", "Our list of phases has no other structure of this formula, so none was compared.", "The gap in r²SCAN is typically 20 to 30% too narrow, by our tests."], "values": {"formation_energy_eV_per_atom": -2.27, "energy_above_hull_meV_per_atom": 8, "cohesive_energy_eV_per_atom": 4.62, "band_gap_eV": 2.62, "gap_is_direct": false, "least_direct_gap_eV": 2.78, "density_g_per_cm3": 5.44, "volume_Å3_per_atom": 9.93, "magnetic_order": "none", "formation_energy_with_spin_orbit_eV_per_atom": -2.251, "band_gap_with_spin_orbit_eV": 2.64, "least_direct_gap_with_spin_orbit_eV": 2.79, "dimensions_of_bonding": 3, "is_polar": false, "nearest_neighbours_Å": {"Mg–O": 2.09, "Pb–O": 2.16, "Li–O": 2.19}, "neighbours": {"Li": "6 O (2 at 2.19, 2 at 2.21 and 2 at 2.23 Å) [LiO₆ octahedron, angles 87 to 94°]", "Pb": "6 O (2 at 2.16 and 4 at 2.18 Å) [PbO₆ octahedron, angles 86 to 94°]", "Mg1": "6 O (4 at 2.09 and 2 at 2.14 Å) [MgO₆ octahedron]", "Mg2": "6 O (4 at 2.09 and 2 at 2.14 Å) [MgO₆ octahedron, angles 86 to 94°]", "O1": "3 Mg at 2.14 Å, 1 Pb at 2.16 Å and 2 Li at 2.19 Å", "O2": "3 Mg at 2.09 Å, 1 Pb at 2.18 Å and 2 Li at 2.21 and 2.23 Å"}, "shortest_distances_of_other_pairs_Å": {"Mg–Mg": 2.98, "Li–Li": 2.99, "Li–Pb": 3.02, "Li–Mg": 3.03, "Pb–Mg": 3.05}, "lowest_mixture_of_other_formulas": [{"formula": "MgO", "space_group": "Fm-3m", "share_of_atoms": 0.5, "formation_energy_eV_per_atom": -2.973, "structure_is_from": "the Materials Project"}, {"formula": "Li2PbO3", "space_group": "C2/c", "share_of_atoms": 0.5, "formation_energy_eV_per_atom": -1.583, "structure_is_from": "the Materials Project"}], "energy_above_that_mixture_meV_per_atom": 8}, "structure": {"cell": {"a": 5.248, "b": 9.088, "c": 5.288, "beta": 109.15}, "sites": [["Li", "4g", 0, 0.3354, 0], ["Pb", "2a", 0, 0, 0], ["Mg", "2d", 0, 0.5, 0.5], ["Mg", "4h", 0, 0.172, 0.5], ["O", "4i", 0.2401, 0, 0.7382], ["O", "8j", 0.2465, 0.3359, 0.7329]], "relaxed_in": "r²SCAN", "before_relaxation": {"source": "a calculated one from the Alexandria database", "space_group": "C2/m", "cell": {"a": 5.317, "b": 9.203, "c": 5.365, "beta": 109.2}, "sites": [["Li", "4g", 0, 0.3352, 0], ["Pb", "2a", 0, 0, 0], ["Mg", "2d", 0, 0.5, 0.5], ["Mg", "4h", 0, 0.1712, 0.5], ["O", "4i", 0.2399, 0, 0.7384], ["O", "8j", 0.2463, 0.3359, 0.7317]]}}, "notes_on_the_results": {"notes": ["Through its 6 O, Li shares edges with 3 Li, 3 Pb and 6 Mg, and corners with 6 Mg. Through its 6 O, Pb shares edges with 6 Li and 6 Mg, and corners with 6 Mg. Through its 6 O, each Mg shares edges with 4 Li, 2 Pb and 6 Mg, and corners with 4 Li and 2 Pb.", "The relaxed crystal is itself among the listed phases, one from Alexandria.", "No moments survive from a start with parallel spins.", "The band gap is indirect, from the zone-boundary point k = (0, 0, 0.5) to Γ. The least direct gap lies at Γ. Here k is in the reciprocal axes of the conventional cell."]}, "run_times": {"relaxation_and_ground_state": ["The learned potential PET-MAD, first guess at the structure, which DFT may not use (12 atoms): 8 s on 4 vCPUs (AMD EPYC).", "Our DFT code, r²SCAN single point, 3 runs (12 atoms): from 7 s (60 k-points) to 14 s (84 k-points, spin-polarised) on 4 vCPUs (Intel Xeon), summing to 33 s.", "Our DFT code, r²SCAN relaxation (12 atoms, 84 k-points, 5 steps): 16 s on 4 vCPUs (AMD EPYC 7R13).", "Our DFT code, r²SCAN single point with band energies, 2 runs (12 atoms, 84 k-points): 9 s (bands at 10 k-points) and 29 s (bands at 150 k-points) on 4 vCPUs.", "Our DFT code, r²SCAN+SOC single point with band energies (12 atoms, 60 k-points, bands at 12 k-points): 14 s on 4 vCPUs (Intel Xeon Platinum 8488C).", "Together these used 7.3 vCPU-minutes."]}}